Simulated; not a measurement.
{"material": "amorphous SiO₂/largely crystalline HfO₂ with an oxide layer of 75% Nd and 25% Sr", "family": "dipole layers between amorphous silica and largely crystalline hafnia", "design": {"dopant": "Nd", "codopant": "Sr", "share": 25}, "added_cations_1e14_per_cm2": {"Nd": 5.44, "Sr": 1.81}, "method": "Learned potentials made this structure. NEP89 quenched the two films, and PET-MAD relaxed them, and then, with every mass set to 25 u, melted the middle of the stack at 5000 K, held it at 3200 K for 4.5 ps, cooled it to 1400 K in 9 ps and then to 100 K, and relaxed it. r²SCAN in our DFT code at 500 eV (PAW, Γ point, dipole correction) then relaxed it for up to 12 steps, towards 0.12 eV/Å. Atoms tagged 0 stayed where the potentials put them, and those tagged 2 moved as one body. The undoped stacks' and crystalline oxides' values were calculated beforehand in our DFT code, with the same PAW files. A threshold shift is the vacuum step of a blank, which is the same stack with a layer of HfO₂, less this stack's. The learned potential is poor for open 4f shells, so it melted La in place of Nd, and only the DFT relaxation tells the two apart. There Nd is trivalent, with its 4f electrons held in the core, so their levels are left out of the gap.", "check_against_measurements": "This method missed its check: for six elements, differences between mean shifts were 0.32 V off, where 0.25 was allowed and predicting no change gives 0.44. That supports a large change's direction, and not its size. The other quantities are unchecked. No measured shift was compared for Nd. Measured with Sr alone, in other stacks: the most negative of five caps of unknown dose (Kirsch et al., Applied Physics Letters, 2008), whose shifts were 0.25 to 0.6 V in size (Sivasubramani et al., VLSI Symposium 2007).", "limits": "There is no silicon channel, gate metal or fixed charge, and the layer was put at the interface by hand. The potentials have no explicit long-range electrostatics. PET-MAD's energies favour large dipoles more than r²SCAN's do, so it probably exaggerates differences between layers. The slab's free faces can set its gap. The melt's height is fixed by an assumed volume for each oxide, which the added thickness mostly repeats.", "note": "This is one small glass. Its step scatters from glass to glass by 0.6 to 1.2 V, depending on the layer, so only the mean of many is a prediction. A state's shares are as our DFT code divides it among the atoms, and another division would give other shares.", "caution": "Some of these results are doubtful; see the notes after them.", "zero_of_the_shifts": "The blank only adds HfO₂ to HfO₂, which should shift nothing, yet its vacuum step lies 0.26 ± 0.05 V from that of the stack with no layer, for an unknown cause. So the zero of these shifts is unsure by about that much, and those from the blank were mostly more negative than the measured ones.", "threshold_shift_of_all_cells_V": {"mean": -0.916, "standard_error": 0.079, "cells": 127, "mean_from_the_stack_with_no_layer": -0.652}, "r2SCAN": {"vacuum_step_hafnia_less_silica_eV": -0.254, "slab_gap_eV": 4.276, "highest_filled_state_shares": {"O": 0.94, "Si": 0.01, "Hf": 0.02, "Sr": 0.0, "Nd": 0.02}, "lowest_empty_state_shares": {"O": 0.66, "Si": 0.22, "Hf": 0.02, "Sr": 0.05, "Nd": 0.05}, "threshold_shift_V": -0.714, "largest_force_left_eV_per_angstrom": 0.323, "dopants": {"Nd": {"effective_coordination_number": 5.81, "oxygen_bond_angstrom": 2.422, "share_of_its_oxygens_on_Si": 0.44, "share_of_its_oxygens_on_Hf": 0.56}, "Sr": {"effective_coordination_number": 4.98, "oxygen_bond_angstrom": 2.514, "share_of_its_oxygens_on_Si": 0.91, "share_of_its_oxygens_on_Hf": 0.09}}, "Si_O_Si_bridges": 45, "oxygens_on_one_Si": 8, "O_O_bonds": 0}, "structure_from_the_learned_potentials": {"cell_angstrom": [10.5, 10.5, 30.0], "elements": "O O O Si O O Si O O Si Si Si O O Si Si O Si O Si O Si Si Si O O Si O Si O O O Si Si O O Si O O Si O O Si O O O O O O O O O O Si O Si Si O O Si O O O O O O O O Si O O O O Hf Hf O O O O O O O O Hf Hf O O Hf O O O Hf O O O O Hf Hf O O O O Hf O Hf O O O Hf O Hf Hf O O O O O Hf Hf Hf O O O Hf Hf O O Hf O Hf O O O Hf O Hf O O O O Hf O Hf O Sr Nd Nd Nd Nd Nd O O O O Nd O O O O O Sr O O", "tags": "0110111100111100010000100000110111010111101111010000110011100111100010102121122122212112121111111122221112222122121112211221221112222211211222111111111111111111111", "positions_angstrom": [[9.99, 1.163, 5.626], [7.119, 1.095, 11.097], [5.471, 1.377, 12.895], [6.334, 0.602, 7.416], [10.367, 8.224, 9.554], [7.127, 5.622, 12.51], [7.911, 4.313, 12.079], [0.903, 9.904, 11.3], [8.33, 4.993, 8.119], [7.31, 4.896, 9.383], [0.275, 1.642, 9.446], [4.587, 8.95, 10.073], [8.601, 9.41, 10.982], [0.276, 2.725, 10.652], [10.016, 8.405, 8.007], [2.273, 7.023, 7.236], [2.165, 5.665, 6.338], [6.252, 6.894, 11.677], [5.89, 4.426, 8.702], [10.462, 2.546, 6.415], [2.137, 4.033, 8.408], [7.879, 7.685, 6.193], [3.676, 5.162, 12.251], [8.198, 4.75, 6.502], [9.816, 9.944, 7.506], [5.176, 10.099, 6.864], [4.969, 8.501, 7.086], [7.59, 0.715, 6.398], [7.088, 1.429, 12.714], [6.974, 6.298, 10.166], [8.616, 7.689, 7.63], [3.381, 4.644, 10.622], [0.42, 4.077, 11.594], [10.167, 8.791, 11.045], [2.608, 6.528, 8.761], [7.614, 3.793, 10.523], [9.007, 10.452, 6.181], [9.491, 4.593, 12.132], [4.276, 7.598, 14.577], [7.991, 0.161, 10.099], [3.377, 1.412, 14.526], [3.49, 7.952, 6.642], [5.402, 8.648, 14.071], [10.28, 7.835, 12.302], [9.391, 0.87, 9.761], [8.127, 0.552, 13.538], [8.546, 9.016, 5.429], [0.936, 5.209, 10.528], [6.987, 0.029, 8.781], [0.841, 7.789, 7.286], [8.214, 6.169, 5.659], [1.482, 3.083, 6.055], [5.788, 8.439, 10.98], [3.996, 0.749, 13.236], [6.249, 7.796, 6.348], [5.566, 3.624, 7.304], [2.254, 5.166, 9.582], [6.492, 7.844, 13.125], [1.71, 0.846, 9.489], [2.477, 4.132, 6.823], [10.492, 2.224, 7.998], [7.542, 2.983, 12.937], [4.169, 0.066, 9.911], [3.021, 8.75, 10.728], [4.73, 6.334, 11.866], [5.664, 2.043, 7.616], [4.088, 3.887, 6.675], [4.992, 8.235, 8.675], [2.502, 10.39, 10.619], [6.736, 4.058, 6.255], [1.12, 3.427, 12.892], [9.41, 3.754, 6.072], [3.605, 0.377, 22.557], [9.176, 0.277, 20.337], [2.192, 5.633, 23.042], [5.31, 3.56, 19.587], [2.309, 9.127, 20.975], [8.813, 2.135, 24.521], [8.815, 9.131, 24.523], [10.09, 5.92, 19.737], [1.077, 0.384, 22.756], [6.328, 3.885, 22.757], [0.755, 9.134, 24.568], [6.349, 5.485, 19.138], [10.109, 0.383, 24.149], [2.668, 0.524, 18.786], [10.027, 9.016, 20.123], [2.193, 9.133, 23.042], [10.326, 1.673, 15.168], [8.814, 5.635, 24.524], [0.863, 9.889, 14.11], [9.164, 3.874, 20.235], [7.784, 2.165, 20.817], [2.703, 2.145, 20.859], [7.77, 5.533, 20.913], [1.977, 1.951, 16.737], [3.276, 7.374, 20.468], [6.613, 2.144, 19.069], [8.856, 7.378, 22.564], [3.563, 9.131, 24.515], [8.857, 0.379, 22.566], [0.755, 2.134, 24.57], [0.79, 0.048, 16.16], [5.339, 0.687, 19.669], [1.211, 5.361, 18.425], [6.329, 0.386, 22.756], [3.604, 3.881, 22.559], [1.076, 3.883, 22.754], [4.856, 7.383, 24.144], [5.442, 5.844, 17.494], [7.445, 9.134, 23.049], [2.191, 2.134, 23.041], [7.614, 9.224, 20.964], [6.003, 2.134, 24.57], [2.27, 5.574, 20.948], [5.205, 9.113, 17.628], [10.472, 3.717, 18.589], [4.856, 0.382, 24.142], [10.109, 3.883, 24.148], [1.231, 2.026, 18.738], [6.234, 1.802, 17.134], [1.078, 7.383, 22.756], [6.33, 7.385, 22.758], [3.598, 4.037, 20.468], [4.856, 3.883, 24.143], [6.003, 5.633, 24.571], [4.726, 8.816, 20.328], [6.341, 9.256, 19.232], [2.372, 7.05, 18.715], [7.443, 2.135, 23.048], [3.562, 2.132, 24.512], [3.564, 5.635, 24.513], [0.756, 5.632, 24.568], [10.109, 7.383, 24.148], [10.324, 1.975, 20.392], [8.896, 7.41, 20.432], [3.606, 7.379, 22.557], [2.477, 9.448, 16.313], [7.797, 0.285, 18.795], [8.854, 3.882, 22.566], [7.444, 5.634, 23.05], [6.003, 9.136, 24.57], [3.563, 0.174, 20.472], [7.762, 3.912, 18.795], [8.634, 8.554, 14.038], [3.841, 7.311, 16.84], [8.183, 0.815, 16.257], [2.2, 3.612, 15.0], [0.06, 1.188, 13.05], [2.173, 8.15, 13.242], [7.33, 7.409, 19.078], [4.279, 9.639, 13.244], [4.745, 5.914, 20.302], [1.675, 5.386, 16.498], [4.11, 0.572, 16.821], [4.142, 3.809, 12.931], [9.501, 9.556, 16.05], [2.92, 0.886, 11.946], [2.424, 5.849, 13.002], [2.527, 3.886, 18.791], [4.752, 2.527, 10.677], [10.414, 0.729, 17.975], [6.265, 9.569, 15.046]]}, "structure_after_r2SCAN": {"cell_angstrom": [10.5, 10.5, 30.0], "elements": "O O O Si O O Si O O Si Si Si O O Si Si O Si O Si O Si Si Si O O Si O Si O O O Si Si O O Si O O Si O O Si O O O O O O O O O O Si O Si Si O O Si O O O O O O O O Si O O O O Hf Hf O O O O O O O O Hf Hf O O Hf O O O Hf O O O O Hf Hf O O O O Hf O Hf O O O Hf O Hf Hf O O O O O Hf Hf Hf O O O Hf Hf O O Hf O Hf O O O Hf O Hf O O O O Hf O Hf O Sr Nd Nd Nd Nd Nd O O O O Nd O O O O O Sr O O", "tags": "0110111100111100010000100000110111010111101111010000110011100111100010102121122122212112121111111122221112222122121112211221221112222211211222111111111111111111111", "positions_angstrom": [[9.99, 1.163, 5.626], [7.228, 1.106, 11.071], [5.493, 1.214, 12.797], [6.334, 0.602, 7.416], [10.366, 8.15, 9.537], [7.262, 5.614, 12.465], [7.98, 4.252, 12.059], [0.874, 9.915, 11.198], [8.33, 4.993, 8.119], [7.31, 4.896, 9.383], [0.287, 1.597, 9.44], [4.591, 8.937, 10.078], [8.66, 9.37, 10.973], [0.21, 2.603, 10.713], [10.016, 8.405, 8.007], [2.273, 7.023, 7.236], [2.165, 5.665, 6.338], [6.325, 6.926, 11.613], [5.89, 4.426, 8.702], [10.462, 2.546, 6.415], [2.137, 4.033, 8.408], [7.879, 7.685, 6.193], [3.842, 5.084, 12.165], [8.198, 4.75, 6.502], [9.816, 9.944, 7.506], [5.176, 10.099, 6.864], [4.969, 8.501, 7.086], [7.59, 0.715, 6.398], [7.084, 1.395, 12.685], [7.012, 6.31, 10.14], [8.616, 7.689, 7.63], [3.499, 4.678, 10.522], [0.492, 3.907, 11.699], [10.222, 8.729, 11.032], [2.608, 6.528, 8.761], [7.721, 3.805, 10.49], [9.007, 10.452, 6.181], [9.566, 4.493, 12.255], [4.522, 7.28, 14.503], [8.026, 0.11, 10.083], [3.614, 1.143, 14.647], [3.49, 7.952, 6.642], [5.535, 8.443, 14.06], [10.43, 7.741, 12.25], [9.414, 0.785, 9.67], [8.098, 0.526, 13.539], [8.546, 9.016, 5.429], [1.008, 5.035, 10.613], [6.987, 0.029, 8.781], [0.841, 7.789, 7.286], [8.214, 6.169, 5.659], [1.482, 3.083, 6.055], [5.835, 8.465, 10.953], [4.064, 0.569, 13.25], [6.249, 7.796, 6.348], [5.566, 3.624, 7.304], [2.278, 5.147, 9.594], [6.698, 7.839, 13.055], [1.756, 0.86, 9.487], [2.477, 4.132, 6.823], [10.492, 2.224, 7.998], [7.511, 2.957, 12.899], [4.167, 0.034, 9.884], [3.043, 8.718, 10.753], [4.821, 6.359, 11.844], [5.664, 2.043, 7.616], [4.088, 3.887, 6.675], [4.992, 8.235, 8.675], [2.507, 10.36, 10.638], [6.736, 4.058, 6.255], [1.12, 3.123, 12.967], [9.41, 3.754, 6.072], [3.463, -0.669, 22.334], [8.959, -0.748, 20.177], [2.05, 4.588, 22.819], [5.204, 2.547, 19.369], [2.22, 8.062, 20.761], [8.671, 1.089, 24.298], [8.673, 8.085, 24.299], [9.982, 4.969, 19.611], [0.935, -0.662, 22.533], [6.186, 2.84, 22.534], [0.613, 8.089, 24.345], [6.206, 4.464, 18.905], [9.967, -0.662, 23.926], [2.376, -0.627, 18.602], [9.85, 8.027, 19.903], [2.051, 8.088, 22.819], [10.328, 1.318, 15.146], [8.672, 4.59, 24.301], [1.204, 9.922, 13.867], [9.022, 2.877, 20.046], [7.622, 1.114, 20.62], [2.571, 1.1, 20.628], [7.63, 4.511, 20.683], [2.028, 0.891, 16.665], [3.302, 6.38, 20.255], [6.496, 1.127, 18.848], [8.714, 6.332, 22.341], [3.421, 8.086, 24.292], [8.715, -0.666, 22.342], [0.612, 1.089, 24.346], [0.81, -0.703, 15.861], [5.068, -0.3, 19.159], [1.183, 4.442, 18.488], [6.187, -0.66, 22.533], [3.461, 2.835, 22.335], [0.933, 2.838, 22.531], [4.714, 6.338, 23.92], [5.23, 4.939, 17.336], [7.303, 8.089, 22.826], [2.049, 1.089, 22.818], [7.428, 8.198, 20.728], [5.86, 1.088, 24.347], [2.145, 4.558, 20.649], [4.947, 8.031, 17.408], [10.416, 2.779, 18.512], [4.714, -0.663, 23.919], [9.967, 2.838, 23.925], [1.077, 1.016, 18.606], [6.154, 0.976, 16.919], [0.936, 6.337, 22.532], [6.188, 6.34, 22.535], [3.507, 2.995, 20.259], [4.714, 2.838, 23.92], [5.861, 4.588, 24.348], [4.676, 7.863, 20.154], [6.205, 8.229, 18.921], [2.411, 6.136, 18.506], [7.301, 1.089, 22.825], [3.419, 1.086, 24.289], [3.421, 4.589, 24.29], [0.614, 4.587, 24.345], [9.966, 6.337, 23.924], [10.158, 0.914, 20.187], [8.72, 6.424, 20.219], [3.463, 6.334, 22.334], [2.282, 8.384, 15.776], [7.634, -0.736, 18.563], [8.712, 2.836, 22.342], [7.302, 4.589, 22.827], [5.861, 8.09, 24.346], [3.401, -0.857, 20.216], [7.658, 2.902, 18.578], [8.854, 7.206, 13.969], [3.636, 6.331, 16.486], [8.203, 0.114, 16.032], [1.807, 2.682, 15.241], [-0.118, 0.95, 12.948], [2.399, 7.977, 13.311], [7.202, 6.399, 18.815], [4.377, 9.448, 13.288], [4.682, 4.85, 20.183], [1.544, 4.53, 16.521], [4.181, -0.335, 16.686], [4.506, 3.726, 12.613], [9.544, 8.852, 15.453], [2.988, 0.762, 11.99], [2.562, 5.693, 12.928], [2.433, 2.836, 18.598], [4.759, 2.457, 10.617], [10.218, -0.044, 17.589], [6.219, 9.345, 15.184]]}, "notes_on_the_results": {"known_limit": "Where our DFT code holds a lanthanide's 4f shell in the core, it uses pslibrary's PAW files with an added f projector. That projector was set by agreement with VASP, so a repeat in VASP isn't wholly independent. "}, "run_times": ["melt and quench of 2 cells with the learned potential PET-MAD, 64 runs (163 atoms): 2,033 to 6,012 s each on 4 vCPUs (AMD EPYC, Intel Xeon).", "r²SCAN relaxation in our DFT code, 127 runs (163 atoms): 137 to 803 s each on 16 vCPUs (AMD EPYC, Intel Xeon).", "HSE06 single point in our DFT code, 4 runs (163 atoms): 498 to 912 s each on 16 vCPUs (AMD EPYC, Intel Xeon)."]}